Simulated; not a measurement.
{"formula": "CaPd6Bi4", "space_group": "P-6m2", "property": "electric field gradients and quadrupole couplings", "method": {"name": "r²SCAN", "program": "our DFT code", "known_error": "In our tests on 74 crystals, 83 quadrupole couplings of various elements lay typically 10% from the measured ones, and within 25% four times in five, though small ones can be far off."}, "notes": ["The gradients are for atoms at rest. Vzz is the tensor's principal value of largest size. A coupling is the size of eQVzz/h, for the isotope's tabulated quadrupole moment Q (Stone, IAEA, INDC(NDS)-0833, 2021, and for Bi arXiv:2503.19488). A site's number counts its element's sites in the structure's order. The gradients are calculated with harder PAW data than usual, which can change the gradients at elements other than Bi by about a tenth.", "Spin–orbit coupling is left out, which can move the gradients at and beside Bi. In our tests it moved some heavy elements' by next to nothing, and Bi's in Bi₂Se₃ by over half."], "caution": "Some of these results are doubtful; see the notes after them.", "structure": {"cell": {"a": 7.906, "c": 4.338}, "sites": [["Ca", "1a", 0, 0, 0], ["Pd", "3j", 0.5416, 0.4584, 0], ["Pd", "3k", 0.2052, 0.7948, 0.5], ["Bi", "1c", "1/3", "2/3", 0], ["Bi", "3k", 0.8135, 0.1865, 0.5]], "relaxed_in": "r²SCAN", "starting_structure": "a guess, made by putting other elements into a known structure and scaling its cell"}, "values": {"sites": {"Ca": {"Vzz_1e21_V_per_m2": -1.21, "asymmetry": 0.0, "isotope": "43Ca", "quadrupole_coupling_size_MHz": 1.2, "highest_NQR_line_MHz": 0.257}, "Pd1": {"Vzz_1e21_V_per_m2": 3.01, "asymmetry": 0.71, "isotope": "105Pd", "quadrupole_coupling_size_MHz": 48.0, "highest_NQR_line_MHz": 13.3}, "Pd2": {"Vzz_1e21_V_per_m2": -1.54, "asymmetry": 0.05, "isotope": "105Pd", "quadrupole_coupling_size_MHz": 24.6, "highest_NQR_line_MHz": 7.36}, "Bi1": {"Vzz_1e21_V_per_m2": -16.4, "asymmetry": 0.0, "Vzz_axis": "along c", "isotope": "209Bi", "quadrupole_coupling_size_MHz": 168, "highest_NQR_line_MHz": 27.9}, "Bi2": {"Vzz_1e21_V_per_m2": 13.6, "asymmetry": 0.47, "Vzz_axis": "at right angles to c", "isotope": "209Bi", "quadrupole_coupling_size_MHz": 139, "highest_NQR_line_MHz": 22.7}}}, "ground_state": {"method": "r²SCAN", "program": "our DFT code", "energy_above_hull_meV_per_atom": 84, "magnetic_order": "none"}, "notes_on_the_results": {"notes": ["At Bi2, a coarser mesh of k-points changes the gradient by 7%.", "By Löwdin's projections, Bi1's p orbital along the axis of Vzz holds 1.16 electrons, and the two across it 1.10 each on average; Bi2's p orbital along the axis of Vzz holds 1.09 electrons, and the two across it 1.14 each on average. These counts move charge from anions to cations, so they compare only between sites with like neighbours, and to about 0.03 electron. In our tests an imbalance of under 0.2 electron followed the gradient poorly.", "The gradient at Pd1 and Pd2 is what is left of large parts that cancel. In our repeats of gradients over 0.3 × 10²¹ V/m² that passed our other checks, our DFT code's and VASP's sizes differed by over a quarter at 3 of 36 sites of Pd and 12 of 55 of Pt.", "At Ca, Pd1 and Pd2, a coarser mesh of k-points may change the gradient by up to a quarter, or by 0.04 × 10²¹ V/m² where it is small."]}, "run_times": {"this_property": ["Our DFT code, r²SCAN single point with electric field gradients (11 atoms, 960 k-points, 800 eV cutoff): 59 s on 16 vCPUs (AMD EPYC).", "Our DFT code, r²SCAN single point with electric field gradients (11 atoms, 588 k-points, 800 eV cutoff): 2.0 min on 4 vCPUs (AMD EPYC).", "Our DFT code, r²SCAN single point (11 atoms, 588 k-points): 55 s on 4 vCPUs (AMD EPYC).", "Together these used 27 vCPU-minutes."]}}